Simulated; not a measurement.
{"formula": "Cs3GeTe3", "space_group": "C2/c", "property": "band gap", "method": {"name": "HSE06, without phonons or spin–orbit coupling, but for the values that name the coupling", "program": "dft", "known_error": "In our tests on 150 semiconductors to which it gave 1 to 4 eV, HSE06 missed the measured gap by 0.3 eV on average, and was up to about 1 eV too narrow in ionic ones."}, "notes": ["HSE06's band edges were sought on its k-mesh, at points where the ground state's bands lie at or near their edges, and where its own levels pointed to a narrower gap. So a place that symmetry doesn't fix is usually taken from those bands, and is only rough.", "The change that spin–orbit coupling makes to the gap is from HSE06 made self-consistent with it.", "In our tests on 16 gaps under 4 eV, HSE06 with the coupling was 0.2 eV narrower than measured on average, and it can be 1 eV narrower in an ionic crystal.", "Coordinates of k are in the reciprocal axes of the conventional cell."], "caution": "The crystal's structure or ground state is in some doubt; see the notes after the results.", "structure": {"cell": {"a": 17.091, "b": 14.255, "c": 10.082, "beta": 97.01}, "sites": [["Cs", "4e", 0, 0.0823, 0.25], ["Cs", "4e", 0, 0.3915, 0.25], ["Cs", "8f", 0.0912, 0.3169, 0.6281], ["Cs", "8f", 0.2094, 0.0318, 0.6754], ["Ge", "8f", 0.1825, 0.2583, 0.0421], ["Te", "8f", 0.0832, 0.1398, 0.9223], ["Te", "8f", 0.1284, 0.4267, 0.9832], ["Te", "8f", 0.1903, 0.2305, 0.2998]], "relaxed_in": "r²SCAN+rVV10", "starting_structure": "a measured one from the Crystallography Open Database"}, "values": {"band_gap_eV": 1.92, "gap_type": "indirect, but nearly direct", "valence_top_at": "Γ", "conduction_bottom_at": "near k = (1.06, 0, −0.33)", "least_direct_gap_eV": 1.93, "least_direct_gap_at": "near k = (1.06, 0, −0.33)", "band_gap_with_spin_orbit_eV": 1.8, "gap_type_with_spin_orbit": "direct, or nearly so", "least_direct_gap_with_spin_orbit_eV": 1.8}, "ground_state": {"method": "r²SCAN+rVV10", "program": "dft", "energy_above_hull_meV_per_atom": 0, "band_gap_eV": 1.45, "band_gap_with_spin_orbit_eV": 1.35, "magnetic_order": "none"}, "notes_on_the_results": {"notes": ["The remaining notes are on the crystal's structure and ground state.", "Learned potentials relaxed some other structures of this formula and put them higher, and DFT didn't calculate them, so one may still be lower."]}, "run_times": {"this_property": ["HSE06 single point with band energies, 2 runs (28 atoms, 4 k-points): 26 s (bands at 1 k-point) and 44 s (bands at 4 k-points) on 32 vCPUs (AMD EPYC).", "HSE06+SOC single point with band energies (28 atoms, 4 k-points, bands at 1 k-point): 2.0 min on 32 vCPUs (AMD EPYC).", "Together these used 1.7 vCPU-hours."]}}